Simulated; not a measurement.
{"step": "Mo(PF3)6* → Mo(PF3)5* + PF3*", "covered_by": "CH3*, 6 in the cell, or 3.6 a nm²", "face": "tetragonal MoSi₂(112)", "about": "Part of a network of reactions for the thermal atomic layer deposition of MoSi2 on itself. The slab was cut from the crystal at rev-vdW-DF2's lattice (a = 3.215, c = 7.867 Å), and is 8.3 Å thick, with its lowest 57% of atoms held and Si outermost. In rev-vdW-DF2 it had the lowest surface energy of 19 endings of 9 low-index faces that aren't polar, each in its smallest cell, at chemical potentials midway between those of the film's equilibria with its two neighbouring solids. In rev-vdW-DF2's tests of this slab with Cl, CO and an adatom, a finer k-mesh than the energies' moved an energy of adsorption by up to 0.02 eV (1.8%), a wider cell (where the site was the same) by 0.03 eV (2.3%), and more held layers by 0.09 eV (7.4%), where the percentages are of those energies' mean size. Its outer atoms shift off their symmetric places, in patterns that lie within 0.02 eV a cell of one another. The film is taken to be this form of the crystal, though it may grow in another, or be amorphous.", "method": "Plane-wave PAW DFT in our DFT code. rev-vdW-DF2 made the structures and vibrations, from starts that learned potentials proposed, and r²SCAN+rVV10, optB88-vdW and RPBE are single points on those structures. optB88-vdW is close kin to rev-vdW-DF2, so their agreement shows little. RPBE has no dispersion, so it binds large fragments too weakly, to the slab and to each other. A star marks what is adsorbed. Energies are electronic, with no zero-point energy unless they say so. PET-MAD ran with D3 dispersion. The slab is Mo32Si80, with its lowest 64 atoms held, in a cell of 1.65 nm² by 30 Å, with a dipole correction. Its k-mesh is 2×2 shifted for structures and 2×2 shifted for energies, which are extrapolated from a Gaussian smearing of 0.2 eV. Each energy had a search for lower electronic states. rev-vdW-DF2's also tested for a magnet, and the other methods have spin only where it found one. In a bond or a structure the slab's atoms are marked (s) and the layer's (l), and z is from the slab's highest atom under the layer alone. Atoms count as bonded within 1.22 times the sum of their covalent radii plus 0.1 Å, and hollows of different stacking aren't told apart. Wavenumbers are with the slab held still, so by the reduced mass the stretch of a bond to one of its atoms is too low, by up to about half where that atom is much the lighter. The layer is held still too, so the stretch of a heavy atom's bond to one of its light atoms can be several times too low. The layer's copies are spectators, and whatever the equation names is added to them. Every structure has that same count, which stay whole on the slab but are arranged anew, and its energy is taken against the layer alone, as its own search arranged it, which needn't be the lowest way. What is added can squeeze the spectators into the rest of a small cell, which can cost more than on a wide face at this coverage. Only a metal atom that is added, bare or in a complex, may bond to spectators, and not if one of its ligands is their like. Any other bond to one counts as another species, and so as another step. Whether such a layer would form, or last at a process's temperature, isn't tested here. Each reactant and product is at its lowest found, in a cell of its own with the whole layer. But Mo(PF3)6* was sought by landing the free molecule, so a lower form may lie behind a barrier. A path may pass through such a form, and the values still count from the given one.", "the_layer_alone_in_rev-vdW-DF2": {"copies_by_their_bonds": {"C to 1 Si": 6}}, "search": "The learned potential PET-MAD began 18 scans and 40 guesses with the bonds half made, tried tops in 80 further arrangements of the spectators, and refined the lowest. DFT tried 3 of its lowest paths, and a lower one may exist. Moves between sites, of the spectators too, are taken to be faster than the step.", "known_errors": ["Against 15 barriers of small molecules on Ru, Rh, Ir and NiAl, derived from measurements (three are those of functionals that match molecular beams, one of them RPBE), the mean absolute error was 0.41 eV (46% of the mean size) in rev-vdW-DF2, 0.50 (55%) in r²SCAN+rVV10, 0.35 (39%) in optB88-vdW and 0.16 (18%) in RPBE. On average rev-vdW-DF2 put the 7 from the gas 0.56 eV (77%) too low, the 5 splittings on the surface 0.29 eV (31%) too low and the 3 recombinations 0.28 eV (22%) too high. In rev-vdW-DF2, 29 differences between them of over 0.2 eV (0.87 on average) were 58% off, and 86% had the right sign. So rev-vdW-DF2 missed our pass mark (0.2 eV and 25%, with differences under 50% off and 85% right in sign). RPBE met it. Trends between faces are barely tested. No measured case had a halogen, a precursor or a large ligand, or was on Mo or a silicide.", "In all 26 whole reactions that were checked against tabulated enthalpies (of metal halides, carbonyls and RuO₄), all four methods put the way from the gaseous precursor to the film too far uphill, by a mean 1.6 to 1.9 eV a molecule (47% to 57% of the mean size). Their spread doesn't show this error, and how it's shared among the steps is unknown.", "That check is of clean faces. Among spectators only two values were checked, water's binding among O on Ru and CO's barrier to burning among O on Rh (with 0.44 of a layer, against the measured 0.5), and the mean absolute error was 0.18 eV (20% of the mean size) in rev-vdW-DF2, 0.33 (37%) in r²SCAN+rVV10, 0.18 (21%) in optB88-vdW and 0.27 (30%) in RPBE. These are too few for a pass.", "A lower arrangement may exist. A fragment that is no step's reactant has seldom had such a start.", "Of 161 random states and tops on covered faces, a search twice as long from another seed found one lower by over 0.1 eV for 29 (18%), by 1.12 eV at most, and only a higher one for 25. It found one for 1 of the 2 that had none.", "In 14 random cases with no spin in the narrower cells, VASP's r²SCAN+rVV10 gave the saddles' heights over their two ends within 0.008 eV of this program's on average (1.0% of their mean size), and 0.04 eV at worst."], "outcome": "On the lowest proposed path DFT couldn't converge this step's saddle, so the barrier is only an estimate, which may be too high or too low. The top is no stationary point: DFT relaxed it with its reacting coordinates held where PET-MAD's path was highest, and with springs on any other bond within the adsorbate that was about to part. Its distances from the slab were held too, as a first relaxation slid away from that point or was otherwise unsound. ", "top_above_the_reactants_eV": {"clean": {"rev-vdW-DF2": 1.35, "r²SCAN+rVV10": 1.48, "optB88-vdW": 1.25, "RPBE": 1.63}}, "top_above_the_free_molecule_eV": {"clean": {"rev-vdW-DF2": 0.83, "r²SCAN+rVV10": 0.84, "optB88-vdW": 0.51, "RPBE": 1.97}}, "in_rev-vdW-DF2": {"apart": {"Mo(PF3)6*": "it lies clear of the slab"}, "at_the_top": {"bonds_to_the_slab_Å": {"P11–Si(s)": [2.79]}, "own_bonds_Å": {"Mo1–P3": 2.24, "F2–P3": 1.59, "P3–F4": 1.59, "P3–F5": 1.58, "Mo1–P7": 2.33, "F6–P7": 1.59, "P7–F8": 1.58, "P7–F9": 1.59, "F10–P11": 1.58, "P11–F12": 1.59, "P11–F13": 1.61, "Mo1–P15": 2.35, "F14–P15": 1.58, "P15–F16": 1.57, "P15–F17": 1.58, "Mo1–P19": 2.33, "F18–P19": 1.6, "P19–F20": 1.58, "P19–F21": 1.59, "Mo1–P23": 2.37, "F22–P23": 1.58, "P23–F24": 1.58, "P23–F25": 1.57}, "bader_charge_e": -0.34, "bader_charges_e": {"Mo1": 0.61, "F2": -0.8, "P3": 2.2, "F4": -0.8, "F5": -0.8, "F6": -0.82, "P7": 2.19, "F8": -0.8, "F9": -0.8, "F10": -0.81, "P11": 2.32, "F12": -0.81, "F13": -0.79, "F14": -0.79, "P15": 2.24, "F16": -0.79, "F17": -0.79, "F18": -0.81, "P19": 2.18, "F20": -0.79, "F21": -0.8, "F22": -0.79, "P23": 2.26, "F24": -0.79, "F25": -0.79}, "work_function_eV": {"the_layer_alone": 4.22, "with_it": 4.81}, "wavenumbers_cm-1": "40i 21i 3 10 14 18 19 19 25 29 37 49 53 55 59 60 61 71 76 77 78 89 91 99 160 164 170 192 193 202 205 209 212 216 219 224 310 312 315 318 321 336 343 348 351 357 360 368 387 388 396 442 468 473 481 489 509 725 751 766 771 781 793 795 797 800 805 810 812 814 824 833 837 854 883", "to_the_nearest_spectators_Å": ["F9–H(l) 2.35", "F12–H(l) 2.45", "F8–H(l) 2.62"]}}, "notes": ["In RPBE the reactant lies above the free molecule at this structure, so barriers and rates from that state mean little there."], "run_times": ["a search for a fragment's layers with the learned potential PET-MAD (208 atoms): 7,774 s on 16 vCPUs (AMD EPYC).", "anneals by molecular dynamics, and relaxations with a learned potential, and not DFT (136 atoms): 61 s on one shared H100.", "relaxations with a learned potential, and not DFT (136 atoms): 1 s on one shared H100.", "rev-vdW-DF2 relaxation of a slab in our DFT code, 4 runs (136 atoms): 174 to 519 s each on 16 vCPUs (AMD EPYC, Intel Xeon).", "rev-vdW-DF2 single point on a slab in our DFT code, with a search for lower electronic states, 4 runs (136 to 161 atoms): 43 to 819 s each on 16 vCPUs (AMD EPYC, Intel Xeon).", "a search for a fragment's poses with the learned potential PET-MAD (137 atoms): 2,255 s on 16 vCPUs (AMD EPYC).", "a search for a step's saddles with the learned potential PET-MAD, 2 runs (137 to 161 atoms): 2,816 to 4,196 s each on 16 vCPUs (AMD EPYC).", "a search for a fragment's poses among spectators with the learned potential PET-MAD (161 atoms): 939 s on 16 vCPUs (AMD EPYC).", "rev-vdW-DF2 search for a saddle and its ends in our DFT code, with the learned potential PET-MAD choosing the steps, 2 runs (161 atoms): 6,704 to 9,348 s each on 16 vCPUs (AMD EPYC, Intel Xeon).", "r²SCAN+rVV10 single point on a slab in our DFT code, with a search for lower electronic states, 2 runs (136 to 161 atoms): 141 to 565 s each on 16 vCPUs (AMD EPYC, Intel Xeon).", "optB88-vdW single point on a slab in our DFT code, with a search for lower electronic states, 2 runs (136 to 161 atoms): 92 to 122 s each on 16 vCPUs (AMD EPYC, Intel Xeon).", "RPBE single point on a slab in our DFT code, with a search for lower electronic states, 2 runs (136 to 161 atoms): 73 to 161 s each on 16 vCPUs (Intel Xeon).", "rev-vdW-DF2 relaxation of a held top in our DFT code, with the learned potential PET-MAD choosing the steps, 2 runs (161 atoms): 154 to 766 s each on 16 vCPUs (AMD EPYC, Intel Xeon).", "rev-vdW-DF2 force constants of an adsorbate by finite differences in our DFT code, 5 runs (161 atoms): 1,686 to 3,669 s each on 16 vCPUs (Intel Xeon)."]}